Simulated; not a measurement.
{"formula": "C16H12O2S2", "space_group": "P2_1/c", "property": "orbital make-up of the electronic states", "method": {"name": "r²SCAN+rVV10, with Löwdin's projections of the states", "program": "our DFT code", "known_error": "In our tests on 61 crystals, our DFT code and VASP agreed within 0.05 eV on a centre and 1 point on a share nine times in ten, but another choice of orbitals often changes a share by 10 to 60% of itself, and typically moves a centre by 0.1 eV, or by 0.3 for an early metal's d and 0.7 for a metal's p."}, "notes": ["Our DFT code projects the states on free atoms' orbitals, made orthogonal by Löwdin's method, and our own script averages over energy, so counts and shares are approximate.", "A shell's centre is the mean energy of the middle 80% of its filled states, over all its element's atoms, and its marks are the means around their 10% and 90% points. Its count includes its share of the bonds, so a formally empty shell has one too.", "What a shell has below the lowest energy that is counted, as in the 2s bands of N, O and F, is left out, so its count can be short.", "Energies are from the valence-band top, and states are counted down to −12 eV. A shell may have gaps between its marks, so its centre is a mean and needn't be a level. Weight in a distant band can pull a mark far out, and the centre too.", "The shares of the highest filled and the lowest empty state are means over any states that are degenerate with them. Those within 0.3 eV can differ, since a flatter band nearby can outweigh that state.", "The rest of the states lies in shells that aren't named, such as most elements' outer s, or in no orbital, as between the atoms.", "The remaining notes are on the crystal's structure and ground state.", "In a crystal of molecules, the gap in r²SCAN+rVV10 was typically 35 to 45% narrower than by G₀W₀ in our tests."], "values": {"filled_shells": {"C 2p": {"electrons_per_atom": 2.7, "centre_eV": -5.36, "lower_mark_eV": -9.4, "upper_mark_eV": -1.3}, "H 1s": {"electrons_per_atom": 0.7, "centre_eV": -6.03, "lower_mark_eV": -9.7, "upper_mark_eV": -3.3}, "O 2p": {"electrons_per_atom": 4.1, "centre_eV": -4.93, "lower_mark_eV": -8.5, "upper_mark_eV": -1.4}, "S 3p": {"electrons_per_atom": 3.8, "centre_eV": -3.88, "lower_mark_eV": -7.6, "upper_mark_eV": -0.7}}, "shares_within_0.3_eV_of_the_valence_band_top_percent": {"C 2p": 60, "S 3p": 27, "O 2p": 11, "H 1s": 1, "the rest": 1}, "shares_within_0.3_eV_of_the_conduction_band_bottom_percent": {"C 2p": 86, "S 3p": 9, "the rest": 4}, "shares_of_the_highest_filled_state_percent": {"C 2p": 52, "S 3p": 26, "O 2p": 19, "H 1s": 2, "the rest": 1}, "shares_of_the_lowest_empty_state_percent": {"C 2p": 85, "S 3p": 10, "the rest": 4}}, "structure": {"cell": {"a": 8.141, "b": 10.482, "c": 7.612, "beta": 97.16}, "sites": [["C", "4e", 0.0086, 0.0655, 0.4962], ["C", "4e", 0.1264, 0.6355, 0.9497], ["C", "4e", 0.1507, 0.7323, 0.4392], ["C", "4e", 0.224, 0.0286, 0.9217], ["C", "4e", 0.2485, 0.5504, 0.9027], ["C", "4e", 0.2961, 0.6885, 0.3829], ["C", "4e", 0.3937, 0.5956, 0.8454], ["C", "4e", 0.4163, 0.7258, 0.8362], ["H", "4e", 0.0576, 0.6675, 0.4766], ["H", "4e", 0.1044, 0.0238, 0.8384], ["H", "4e", 0.2065, 0.0156, 0.0607], ["H", "4e", 0.2813, 0.1208, 0.9046], ["H", "4e", 0.4867, 0.5307, 0.8074], ["H", "4e", 0.4723, 0.2353, 0.2078], ["O", "4e", 0.3357, 0.5636, 0.3686], ["S", "4e", 0.194, 0.1097, 0.4251]], "relaxed_in": "r²SCAN+rVV10", "starting_structure": "a measured one from the Crystallography Open Database"}, "ground_state": {"method": "r²SCAN+rVV10", "program": "our DFT code", "energy_above_hull_meV_per_atom": 199, "magnetic_order": "none"}, "notes_on_the_results": {"notes": ["The remaining notes are on the crystal's structure and ground state.", "Its volume ends 5% smaller than in the measured structure from which it began. The calculation leaves out thermal and zero-point expansion."]}, "run_times": {"this_property": ["Our DFT code, r²SCAN+rVV10 single point with density of states (64 atoms, 36 k-points, 336-point k-mesh for the density of states): 83 s on 16 vCPUs (AMD EPYC)."]}}